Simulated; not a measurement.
{"formula": "Cu2MnGeSe4", "space_group": "Pmn2_1", "property": "band gap and magnetic moments under pressure", "method": {"name": "r²SCAN, from cells of slightly less and more volume with the shape and atoms relaxed, at 0 K", "program": "dft", "known_error": "In our tests of r²SCAN on nine mostly stiff crystals without moments, the gap's dE/d ln V was on average 1.0 eV from the measured one and its dE/dP 7 meV per GPa, though a soft crystal's error per GPa can be many times that, and those tests say nothing of a magnet's slopes."}, "notes": ["The remaining notes are on the crystal's structure and ground state.", "r²SCAN can choose the wrong magnetic order, or give one to a crystal that really has none."], "caution": "The crystal's structure or ground state is in some doubt; see the notes after the results.", "structure": {"cell": {"a": 7.981, "b": 6.835, "c": 6.551}, "sites": [["Cu", "4b", 0.2489, 0.173, 0], ["Mn", "2a", 0, 0.3419, 0.4932], ["Ge", "2a", 0, 0.671, 0.9933], ["Se", "2a", 0, 0.3377, 0.881], ["Se", "2a", 0, 0.6884, 0.3602], ["Se", "4b", 0.241, 0.8423, 0.8661]], "relaxed_in": "r²SCAN", "starting_structure": "a calculated one from the Open Quantum Materials Database"}, "values": {"gap_slope_with_pressure_meV_per_GPa": 51.1, "gap_slope_with_log_volume_eV": -3.25, "least_direct_gap_slope_with_log_volume_eV": -3.25, "log_moment_slope_with_log_volume": 0.1, "hydrostatic_bulk_modulus_GPa": 63.7}, "ground_state": {"method": "r²SCAN", "program": "dft", "energy_above_hull_meV_per_atom": 12, "band_gap_eV": 0.58, "magnetic_order": "antiferromagnetic"}, "notes_on_the_results": {"notes": ["With 2% less and more volume (steps of 0.02 in ln V), and the shape and atoms relaxed, in the same magnetic order, the pressure changes by +1.33 and −1.22 GPa, which is a bulk modulus of 63.7 GPa. Each 1% of volume changes a by 0.34%, b by 0.37% and c by 0.29%.", "The r²SCAN gap changes by +65 meV when squeezed and by −65 meV when stretched, so dE/d ln V is −3.25 eV and dE/dP is 51.1 meV per GPa.", "The gap stays direct, so the least direct gap has nearly the same slope.", "The integral of the spin density's size, which is 0.61 μB per atom, changes by −0.20% when squeezed and by +0.19% when stretched, so d ln m/d ln V is 0.10.", "The remaining notes are on the crystal's structure and ground state.", "Without a U, the gap in r²SCAN of a compound with moments on an open d shell can be several times too narrow."]}, "run_times": {"this_property": ["r²SCAN relaxation in a fixed cell, 7 runs (32 atoms, 54 k-points, spin-polarised): from 1.8 min (2 steps) to 2.8 min (4 steps) on 16 vCPUs (AMD EPYC), summing to 16 min.", "r²SCAN single point with band energies, 3 runs (32 atoms, 54 k-points, bands at 26 k-points, spin-polarised): 97 s to 1.9 min each on 16 vCPUs (AMD EPYC), summing to 5.3 min.", "Together these used 5.7 vCPU-hours."]}}